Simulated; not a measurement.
{"formula": "K3Ta2AsSe11", "space_group": "Cc", "property": "a calculation that gave no result", "of": "relaxed structure and ground state", "method": {"name": "HSE06", "program": "VASP 6.6.1", "in_general": "The crystal is relaxed with density functional theory in VASP, a plane-wave PAW code, using HSE06, a hybrid functional with a quarter of exact exchange at short range, with spin. DFT starts from a learned potential's guess (PET-MAD or PET-OMat) where that lies near the starting structure, and from the starting structure too where the guess goes far. A few collinear magnetic orders are tried wherever a moment survives, and the relaxation keeps the starting symmetry unless such an order lowers it. All this is at 0 K, for perfectly ordered crystals, without zero-point energy, spin–orbit coupling, a Hubbard U or long-range dispersion forces. VASP gives the energies, forces and stresses, and our own optimiser moves the atoms and the cell, with the stress corrected for the finite cutoff."}, "notes": ["Its times may leave out other runs that it had begun."], "structure": {"relaxed_in": null, "starting_structure": "a measured one from the Crystallography Open Database", "before_relaxation": {"space_group": "Cc", "cell": {"a": 14.924, "b": 12.938, "c": 9.943, "beta": 100.32}, "sites": [["K", "4a", 0, 0.0675, 0], ["K", "4a", 0.1196, 0.4193, 0.7515], ["K", "4a", 0.2468, 0.0768, 0.6657], ["Ta", "4a", 0.2014, 0.2274, 0.272], ["Ta", "4a", 0.3861, 0.2904, 0.0871], ["As", "4a", 0.4651, 0.1494, 0.818], ["Se", "4a", 0.0383, 0.1704, 0.6733], ["Se", "4a", 0.0902, 0.3098, 0.0718], ["Se", "4a", 0.1208, 0.3481, 0.4265], ["Se", "4a", 0.1297, 0.0765, 0.3289], ["Se", "4a", 0.2062, 0.2015, 0.0126], ["Se", "4a", 0.3006, 0.4625, 0.0241], ["Se", "4a", 0.3089, 0.4046, 0.2488], ["Se", "4a", 0.3337, 0.2471, 0.4821], ["Se", "4a", 0.3703, 0.1554, 0.2944], ["Se", "4a", 0.3952, 0.3136, 0.828], ["Se", "4a", 0.4006, 0.0925, 0.0125]]}}, "notes_on_the_results": {"notes": ["The electrons did not reach self-consistency."]}, "run_times": {"this_calculation": ["The learned potential PET-MAD, first guess at the structure, which DFT may not use (34 atoms): 11 s on 4 vCPUs (Intel Xeon).", "VASP, r²SCAN single point, 2 runs (34 atoms): 6.3 min (24 k-points) and 6.6 min (9 k-points, spin-polarised, light settings) on 16 vCPUs.", "The learned potential PET-OMat, finite-difference Hessian to precondition DFT's relaxation, 2 runs (34 atoms): 11 to 14 s each on 4 vCPUs (Intel Xeon).", "VASP, r²SCAN relaxation (34 atoms, 9 k-points, 5 steps): 15 min on 16 vCPUs (AMD EPYC).", "VASP, HSE06 relaxation, with its SCF unconverged (34 atoms, 1 k-point): 30 min on 32 vCPUs (AMD EPYC).", "VASP, check of an input that wasn't run, unfinished: 1 s on 32 vCPUs (AMD EPYC).", "Together these used 23 vCPU-hours."]}}